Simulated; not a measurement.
{"formula": "C14H10Cl2N2", "space_group": "P2_1/c", "property": "spin–orbit splittings at the band edges", "method": {"name": "r²SCAN with spin–orbit coupling", "program": "dft", "known_error": "In our tests on 11 semiconductors with no atom heavier than tellurium, r²SCAN's split-off energies were typically 5% under the measured ones (in Carrier and Wei, arXiv:cond-mat/0403409), while its gaps are usually too narrow, and its spin splittings have had only one test against measurement (Sakano et al., arXiv:1205.3005)."}, "notes": ["The bands, and so the gap, were made self-consistent with spin–orbit coupling, with no atom moved.", "The crystal has an inversion, which with time reversal keeps every level twofold, so no band's spins are split.", "Coordinates of k are in the reciprocal axes of the conventional cell.", "The remaining notes are on the crystal's structure and ground state.", "In a crystal of molecules, the gap in r²SCAN+rVV10 was typically 35 to 45% narrower than by G₀W₀ in our tests."], "values": {"r²SCAN_gap_without_the_coupling_eV": 2.25, "r²SCAN_gap_with_the_coupling_eV": 2.25, "valence_top_at": "Γ", "conduction_bottom_at": "zone-boundary point k = (0.5, 0, 0)", "valence_spin_splitting_meV": 0, "valence_spin_splitting_coefficient_α_eV_Å": 0, "conduction_spin_splitting_meV": 0, "conduction_spin_splitting_coefficient_α_eV_Å": 0}, "structure": {"cell": {"a": 3.769, "b": 13.37, "c": 11.616, "beta": 92.89}, "sites": [["C", "4e", 0.0212, 0.1472, 0.1214], ["C", "4e", 0.0222, 0.2442, 0.0804], ["C", "4e", 0.1673, 0.1262, 0.2311], ["C", "4e", 0.1698, 0.1773, 0.6473], ["C", "4e", 0.1707, 0.0757, 0.6036], ["C", "4e", 0.316, 0.2019, 0.2996], ["C", "4e", 0.3158, 0.2012, 0.7575], ["H", "4e", 0.0895, 0.7384, 1.0049], ["H", "4e", 0.095, 0.5878, 0.4316], ["H", "4e", 0.1655, 0.0505, 0.264], ["H", "4e", 0.3361, 0.02, 0.649], ["H", "4e", 0.4309, 0.1852, 0.3848], ["N", "4e", 0.0216, 0.55, 0.9865], ["Cl", "4e", 0.4932, 0.1078, 0.8477]], "relaxed_in": "r²SCAN+rVV10", "starting_structure": "a measured one from the Crystallography Open Database"}, "ground_state": {"method": "r²SCAN+rVV10", "program": "dft", "energy_above_hull_meV_per_atom": 355, "magnetic_order": "none"}, "notes_on_the_results": {"notes": ["Without the coupling, neither edge is a threefold level that lies clear of the other bands, so no split-off energy is given.", "The remaining notes are on the crystal's structure and ground state.", "Its volume ends 9% smaller than in the measured structure from which it began. The calculation leaves out thermal and zero-point expansion."]}, "run_times": {"this_property": ["r²SCAN single point, 2 runs (56 atoms): 9 s (16 k-points) and 41 s (90 k-points) on 16 vCPUs (Intel Xeon).", "r²SCAN single point with band energies, 2 runs (56 atoms, 16 k-points): 11 s (bands at 14 k-points) and 37 s (bands at 87 k-points) on 16 vCPUs (Intel Xeon).", "r²SCAN+SOC single point with band energies (56 atoms, 16 k-points, with a search for the band edges over many further k-points): 45 s on 16 vCPUs (Intel Xeon).", "Together these used 38 vCPU-minutes."]}}